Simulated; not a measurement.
{"formula": "La3Mn4Si4", "space_group": "I-43m", "property": "relaxed structure and formation energy", "method": {"name": "r²SCAN", "program": "dft", "known_error": "On magnetic metals in our tests, it missed measured formation enthalpies by 0.08 eV per atom and volumes by 2% on average. Its competing phases and elements may have used any of our builds. Put on one zero, their energies agreed within 0.13 meV per atom in nine of ten, but about one magnetic run in fifty ended in another state."}, "notes": ["A learned potential took the relaxation's first steps, and DFT finished it. No distortion of lower symmetry was looked for, except any that an order of spins or orbitals brings, so the crystal may be unstable against one.", "The hull is built from a list of measured and predicted phases of these elements, in the same method. Most of those were relaxed by a learned potential and then loosely by DFT, which in a few left the potential's cell as it was.", "In our tests the cohesive energies of 22 transition metals missed by 0.4 eV per atom on average, and a compound carries its elements' errors in proportion.", "The states at the Fermi level are averaged over about 0.1 eV.", "The formation energy is relative to double hcp La, antiferromagnetic δ-Mn (lower in r²SCAN than its usual form) and diamond Si.", "r²SCAN can give a metal moments that are too large, or that the real one lacks, and can choose the wrong order.", "r²SCAN's large moments on Mn made several metals' volumes over 5% too large in our tests."], "structure": {"cell": {"a": 7.678}, "sites": [["La", "6b", 0, 0.5, 0.5], ["Mn", "8c", 0.1266, 0.1266, 0.1266], ["Si", "8c", 0.3089, 0.3089, 0.3089]], "relaxed_in": "r²SCAN", "before_relaxation": {"source": "a calculated one from the Alexandria database", "space_group": "I-43m", "cell": {"a": 7.452}, "sites": [["La", "6b", 0, 0.5, 0.5], ["Mn", "8c", 0.119, 0.119, 0.119], ["Si", "8c", 0.305, 0.305, 0.305]]}}, "values": {"formation_energy_eV_per_atom": -0.527, "energy_above_hull_meV_per_atom": 93, "cohesive_energy_eV_per_atom": 4.47, "band_gap_eV": 0.0, "states_at_fermi_level_per_eV_per_atom": 0.47, "unenhanced_sommerfeld_coefficient_mJ_per_K2_per_mol_of_atoms": 1.1, "density_g_per_cm3": 5.49, "volume_Å3_per_atom": 20.57, "magnetic_order": "antiferromagnetic", "kind_of_order_is_decided_in_this_method": true, "net_moment_μB_per_formula_unit": 0.0, "dimensions_of_bonding": 3, "is_polar": false, "nearest_neighbours_Å": {"Mn–Si": 2.42, "La–Si": 3.15}, "neighbours": {"La": "8 Si (4 at 3.15 and 4 at 3.66 Å), 4 Mn at 3.18 Å and 4 La at 3.84 Å", "Mn": "4 Si (1 at 2.42 and 3 at 2.54 Å), 3 Mn at 2.75 Å and 3 La at 3.18 Å", "Si": "4 Mn (1 at 2.42 and 3 at 2.54 Å) and 6 La (3 at 3.15 and 3 at 3.66 Å)"}, "lowest_mixture_of_other_formulas": [{"formula": "LaMnSi", "space_group": "P4/nmm", "share_of_atoms": 0.545, "formation_energy_eV_per_atom": -0.609, "structure_is_from": "the Materials Project"}, {"formula": "LaMn2Si2", "space_group": "I4/mmm", "share_of_atoms": 0.455, "formation_energy_eV_per_atom": -0.631, "structure_is_from": "the Materials Project"}], "energy_above_that_mixture_meV_per_atom": 93}, "notes_on_the_results": {"notes": ["Another structure of this formula, one built by analogy in space group Immm, lies 46 meV per atom below the crystal. That structure has a formation energy of −0.573 eV per atom and 21.2 Å³ per atom, and is listed with 11 atoms in its primitive cell. On its own mesh of k-points, that structure's gap is zero in r²SCAN."]}, "run_times": {"relaxation_and_ground_state": ["The learned potential PET-OMat, first guess at the structure, which DFT may not use (11 atoms): 10 s on 4 vCPUs (AMD EPYC).", "r²SCAN single point, 10 runs: from 11 s (11 atoms, 6×6×6 k-mesh, light settings) to 47 s (11 atoms, 6×6×6 k-mesh, spin-polarised, light settings) on 4 vCPUs (AMD EPYC), summing to 4.3 min.", "r²SCAN single point, 13 runs (spin-polarised): from 8 s to 25 s (both of those: 22 atoms, 108 k-points, light settings) on 16 vCPUs (AMD EPYC), summing to 3.5 min.", "r²SCAN relaxation, 5 runs (spin-polarised): from 13 s (11 atoms, 6×6×6 k-mesh, 5 steps) to 47 s (22 atoms, 5×5×5 k-mesh, 8 steps) on 16 vCPUs (AMD EPYC), summing to 2.4 min.", "r²SCAN single point with band energies (22 atoms, 256 k-points, bands at 36 k-points, spin-polarised): 38 s on 16 vCPUs (AMD EPYC).", "Together these used 2.0 vCPU-hours."]}}